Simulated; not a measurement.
{"formula": "NaCePu2S4", "space_group": "P2/m", "property": "electric field gradients and quadrupole couplings", "method": {"name": "r²SCAN", "program": "dft", "known_error": "In our tests on 74 crystals, none a known magnet or with a U, 83 quadrupole couplings lay typically 10% from the measured ones, but small ones can be far off, and in four salts with nearly degenerate d orbitals Fe's Mössbauer splittings were mostly 1.6 to 3 times too large."}, "notes": ["The gradients are for atoms at rest. Vzz is the tensor's principal value of largest size. A coupling is the size of eQVzz/h, for the isotope's tabulated quadrupole moment Q (Stone, IAEA, INDC(NDS)-0833, 2021). A site's number counts its element's sites in the structure's order.", "Spin–orbit coupling is left out, which can move the gradients at and beside Ce and Pu. In our tests it moved some heavy elements' by next to nothing, and Bi's in Bi₂Se₃ by over half.", "The remaining notes are on the crystal's structure and ground state.", "r²SCAN leaves the 4f electron of trivalent Ce at the Fermi level, which can make an insulator a metal. A partly filled 4f shell has several states in r²SCAN, and a calculation can end in one that is up to 0.1 eV per atom above the lowest.", "A partly filled 5f shell has several states in r²SCAN, and a calculation can end in one that is up to 0.1 eV per atom above the lowest, with another gap and another ranking of the magnetic orders. In our tests, r²SCAN's volumes for metals with moments on plutonium ran from 6% too small to 10% too large.", "The ground state's moments on plutonium are the spins alone, without the orbital moments that spin–orbit coupling brings. The real moments on plutonium, and their order, may be quite different, and in many such metals they vanish.", "DFT can miss strong correlation in the 5f bands of plutonium, so the real states at the Fermi level may be quite different.", "r²SCAN can give a metal moments that are too large, or that the real one lacks, and can choose the wrong order."], "caution": "Some of these results are doubtful; see the notes after them.", "structure": {"cell": {"a": 6.942, "b": 4.03, "c": 7.107, "beta": 108.98}, "sites": [["Na", "1a", 0, 0, 0], ["Ce", "1e", 0.5, 0.5, 0], ["Pu", "1f", 0, 0.5, 0.5], ["Pu", "1g", 0.5, 0, 0.5], ["S", "2m", 0.2473, 0, 0.7455], ["S", "2n", 0.2537, 0.5, 0.2558]], "relaxed_in": "r²SCAN", "starting_structure": "a calculated one from the Alexandria database"}, "values": {"sites": {"Na": {"Vzz_1e21_V_per_m2": -0.1, "asymmetry": 0.98, "isotope": "23Na", "quadrupole_coupling_size_MHz": 0.24, "highest_NQR_line_MHz": 0.138}, "Ce": {"Vzz_1e21_V_per_m2": null}, "Pu1": {"Vzz_1e21_V_per_m2": null}, "Pu2": {"Vzz_1e21_V_per_m2": null}, "S1": {"Vzz_1e21_V_per_m2": -0.15, "asymmetry": 0.96, "isotope": "33S", "quadrupole_coupling_size_MHz": 0.249, "highest_NQR_line_MHz": 0.142}, "S2": {"Vzz_1e21_V_per_m2": 0.35, "asymmetry": 0.71, "isotope": "33S", "quadrupole_coupling_size_MHz": 0.594, "highest_NQR_line_MHz": 0.321}}}, "ground_state": {"method": "r²SCAN", "program": "dft", "energy_above_hull_meV_per_atom": 24, "magnetic_order": "ferrimagnetic", "kind_of_order_is_decided_in_this_method": false}, "notes_on_the_results": {"notes": ["In 10²¹ V/m², Vzz comes out as −2.7 (asymmetry 0.01) at Ce, +12.3 (asymmetry 0.64) at Pu1 and −13.6 (asymmetry 0.31) at Pu2. That isn't given as a value, since the f shell may be partly filled, and this calculation can't be relied on for which of its orbitals are filled.", "At S1 and S2, a coarser mesh of k-points may change the gradient by up to a quarter, or by 0.04 × 10²¹ V/m² where it is small.", "The gradients are those of the magnetic state, whose order, uneven filling of the orbitals or slight distortion can give a site a gradient or an asymmetry that the structure's symmetry forbids. Where it makes a site's atoms differ, the largest is given. Vzz runs from −8.5 to +12.3 at Pu1, from −13.6 to −12.3 at Pu2, from −0.15 to +0.09 at S1 and from −0.34 to +0.35 at S2. An NQR line leaves out the hyperfine field of that order, which would split it.", "Where the asymmetry is near 1, Vzz's sign and axis say little.", "The remaining notes are on the crystal's structure and ground state.", "The magnetic order is undecided, since most of the net moment is that of Ce spins, alone or in chains or layers, on which the other spins' couplings largely cancel, and no order was obtained that differs only in that these alternate."]}, "run_times": {"this_property": ["r²SCAN single point with electric field gradients, 2 runs (16 atoms, spin-polarised): 1.9 min (216 k-points) and 4.6 min (512 k-points) on 16 vCPUs (AMD EPYC)."]}}